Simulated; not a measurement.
{"formula": "SrSb2O6", "space_group": "P6_3/mcm", "property": "relaxed structure and formation energy", "method": {"name": "r²SCAN", "program": "dft", "known_error": "On oxides and halides in our tests, it missed measured formation enthalpies by 0.07 eV per atom and volumes by 1% on average. Its competing phases and elements may have used any of our builds. Put on one zero, their energies agreed within 0.13 meV per atom in nine of ten, but about one magnetic run in fifty ended in another state."}, "notes": ["A learned potential took the relaxation's first steps, and DFT finished it. No distortion of lower symmetry was looked for, except any that an order of spins or orbitals brings, so the crystal may be unstable against one.", "The values with spin–orbit coupling rest on a further run, with no atom moved. All the others leave it out.", "The hull is built from a list of measured and predicted phases of these elements, in the same method. Most of those were relaxed by a learned potential and then loosely by DFT, which in a few left the potential's cell as it was.", "The formation energy is relative to fcc Sr (ferromagnetic in r²SCAN, unlike the real metal; the moments lower that metal by about 8 meV per Sr atom), rhombohedral Sb and O₂ molecules.", "The gap in r²SCAN is typically 20 to 30% too narrow, by our tests."], "structure": {"cell": {"a": 5.279, "c": 10.892}, "sites": [["Sr", "2a", 0, 0, 0.25], ["Sb", "4d", "1/3", "2/3", 0], ["O", "12k", 0.3763, 0, 0.1016]], "relaxed_in": "r²SCAN", "before_relaxation": {"source": "a guess, made by putting other elements into another crystal's structure, and relaxing or resizing it with learned potentials", "space_group": "P6_3/mcm", "cell": {"a": 5.283, "c": 10.943}, "sites": [["Sr", "2a", 0, 0, 0.25], ["Sb", "4d", "1/3", "2/3", 0], ["O", "12k", 0.3751, 0, 0.1014]]}}, "values": {"formation_energy_eV_per_atom": -2.077, "energy_above_hull_meV_per_atom": 0, "cohesive_energy_eV_per_atom": 4.74, "band_gap_eV": 3.62, "gap_is_direct": false, "least_direct_gap_eV": 3.98, "density_g_per_cm3": 5.4, "volume_Å3_per_atom": 14.61, "magnetic_order": "none", "formation_energy_with_spin_orbit_eV_per_atom": -2.068, "band_gap_with_spin_orbit_eV": 3.62, "least_direct_gap_with_spin_orbit_eV": 3.97, "dimensions_of_bonding": 3, "is_polar": false, "nearest_neighbours_Å": {"Sb–O": 1.99, "Sr–O": 2.56}, "neighbours": {"Sr": "6 O at 2.56 Å [SrO₆ trigonal prism]", "Sb": "6 O at 1.99 Å [SbO₆ octahedron, angles 80 to 96°]", "O": "2 Sb at 1.99 Å (100° apart) and 1 Sr at 2.56 Å"}, "shortest_distances_of_other_pairs_Å": {"Sb–Sb": 3.05}, "lowest_mixture_of_other_formulas": [{"formula": "Sr2Sb2O7", "space_group": "Imma", "share_of_atoms": 0.611, "formation_energy_eV_per_atom": -2.335, "structure_is_from": "the Materials Project"}, {"formula": "Sb2O5", "space_group": "C2/c", "share_of_atoms": 0.389, "formation_energy_eV_per_atom": -1.415}], "energy_above_that_mixture_meV_per_atom": -100}, "measured": ["Measured on Sr(SbO3)2 (P-31m): band gap 5.0 eV (powder, optical).", "Measured on SrSb2O6 (P-31m): volume 14.35 Å³/atom (294 K, diffraction)."], "notes_on_the_results": {"notes": ["Through its 6 O, Sr shares corners with 12 Sb. Through its 6 O, Sb shares edges with 3 Sb, and corners with 6 Sr.", "Another structure of this formula, a measured one (COD 2009657) in space group P-31m, lies 4 meV per atom below the crystal, which counts as a tie, and has nearly the same volume.", "The relaxed crystal is itself among the listed phases, one built by analogy with a form of SrAs₂O₆.", "No moments survive from a start with parallel spins.", "The band gap is indirect, from K to Γ. The least direct gap lies at Γ."]}, "run_times": {"relaxation_and_ground_state": ["The learned potential PET-MAD, first guess at the structure, which DFT may not use (18 atoms): 16 s on 4 vCPUs (AMD EPYC).", "r²SCAN single point, 3 runs (18 atoms): from 7 s (32 k-points) to 28 s (196 k-points) on 4 vCPUs, summing to 50 s.", "r²SCAN relaxation (18 atoms, 75 k-points, 5 steps): 12 s on 4 vCPUs (AMD EPYC).", "r²SCAN single point with band energies, 3 runs (18 atoms, 75 k-points): from 10 s (bands at 12 k-points) to 17 s (bands at 37 k-points) on 4 vCPUs (AMD EPYC), summing to 40 s.", "r²SCAN+SOC single point with band energies (18 atoms, 32 k-points, bands at 10 k-points): 9 s on 16 vCPUs (AMD EPYC).", "Together these used 10 vCPU-minutes."]}}